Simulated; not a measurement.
{"formula": "Sn2SbSe", "space_group": "P4mm", "property": "Mössbauer parameters", "of": {"nucleus": "121Sb"}, "method": {"name": "r²SCAN+rVV10", "program": "dft", "known_error": "In our tests its isomer shifts missed 16 measured ones by 0.5 mm/s on average, and its quadrupole couplings missed 83 measured ones of various elements, three of them Sb's, by 10% in the median."}, "notes": ["The parameters are for atoms at rest. Velocities are for the γ ray of 37.13 keV. The coupling is eQVzz, for the ground level's tabulated quadrupole moment Q of −543 mb (Stone, IAEA, INDC(NDS)-0833, 2021).", "The isomer shift is against InSb, from the density at the nucleus by a straight line that is fitted to the measured shifts of 16 sites. In our tests that line put InSb itself at +0.47 mm/s, and not at zero. How well it ranks similar crystals hasn't been tested.", "Spin–orbit coupling is left out, which can move the gradients at and beside Sn and Sb. In our tests it moved some heavy elements' by next to nothing, and Bi's in Bi₂Se₃ by over half."], "caution": "Some of these results are doubtful; see the notes after them.", "values": {"sites": {"Sb": {"isomer_shift_mm_per_s": -1.19, "quadrupole_coupling_mm_per_s": 3.4, "Vzz_1e21_V_per_m2": -7.76, "asymmetry": 0, "Vzz_axis": "along c (towards a neighbouring Sn)"}}}, "structure": {"cell": {"a": 4.228, "c": 6.308}, "sites": [["Sn", "1a", 0, 0, 0], ["Sn", "1b", 0.5, 0.5, 0.4575], ["Sb", "1a", 0, 0, 0.5203], ["Se", "1b", 0.5, 0.5, 0.0244]], "relaxed_in": "r²SCAN+rVV10", "starting_structure": "a calculated one from the Alexandria database"}, "ground_state": {"method": "r²SCAN+rVV10", "program": "dft", "energy_above_hull_meV_per_atom": 36, "magnetic_order": "none"}, "notes_on_the_results": {"notes": ["At Sb, a coarser mesh of k-points changes the quadrupole coupling by 0.18 mm/s.", "By Löwdin's projections, Sb's valence shell holds 1.65 s and 3.38 p electrons, of which the p orbital along the axis of Vzz holds 1.19 electrons, and the two across it 1.09 each on average. These counts move charge from anions to cations, so they compare only between sites with like neighbours, and to about 0.03 electron. In our tests an imbalance of under 0.2 electron followed the gradient poorly. In a few test crystals an s electron was worth about −19 mm/s of shift, and a p electron +1."]}, "run_times": {"this_property": ["r²SCAN+rVV10 single point with electric field gradients, 2 runs (4 atoms): 14 s (3,528 k-points) and 24 s (8,664 k-points) on 16 vCPUs (AMD EPYC).", "r²SCAN+rVV10 single point (4 atoms, 1,792 k-points): 30 s on 4 vCPUs (AMD EPYC).", "Together these used 12 vCPU-minutes."]}}